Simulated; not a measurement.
{"formula": "Sr2Co(BO3)2", "space_group": "C2/m", "property": "refractive index and optical absorption", "method": {"name": "r²SCAN+U by independent particles, moved to HSE06's gap, without excitons, local fields, phonons or spin–orbit coupling", "program": "dft", "known_error": "We have no test on magnets, and in our tests on 54 other crystals with direct gaps over 1.2 eV, it missed the refractive index measured below the gap by 3% on average."}, "notes": ["In a magnet one shift for all transitions is crude, and those within an ion's own shell, which colour many such crystals, are missing.", "The onsets share the error of HSE06's gap. In our tests on 44 magnetic insulators of 3d metals, HSE06 missed the measured gap, mostly an edge of absorption, by 0.7 eV on average, and was usually too wide.", "The remaining notes are on the crystal's structure and ground state.", "In our tests on oxides, the gap in r²SCAN with a U missed measured ones by 0.5 eV on average, and was about as often too wide as too narrow.", "r²SCAN+U can choose the wrong magnetic order, or give one to a crystal that really has none."], "values": {"refractive_index_at_long_wavelengths": 1.77, "electronic_permittivity": 3.13, "refractive_index_at_589_nm": 1.79, "refractive_index_at_589_nm_by_polarisation": {"at 14° from c": 1.74, "at 5° from b": 1.8, "at 15° from a": 1.82}, "birefringence_at_long_wavelengths": 0.071, "birefringence_at_589_nm": 0.075, "abbe_number": 56, "onset_of_direct_absorption_at_1_per_μm_eV": 5.11, "onset_above_band_gap_eV": 0.44, "onset_of_direct_absorption_at_10_per_μm_eV": 6.25, "direct_absorption_at_589_nm_per_μm": 0, "efficiency_of_an_ideal_solar_cell_0.5_μm_thick_by_direct_absorption_percent": 0.0}, "structure": {"cell": {"a": 9.06, "b": 5.142, "c": 6.119, "beta": 118.12}, "sites": [["Sr", "4i", 0.2077, 0, 0.6862], ["Co", "2a", 0, 0, 0], ["B", "4i", 0.4407, 0, 0.2377], ["O", "4i", 0.2721, 0, 0.1599], ["O", "8j", 0.0285, 0.269, 0.2752]], "relaxed_in": "r²SCAN+U (U = 2.3 eV on Co)", "starting_structure": "a calculated one from the Open Quantum Materials Database"}, "ground_state": {"method": "r²SCAN+U", "program": "dft", "energy_above_hull_meV_per_atom": 0, "magnetic_order": "antiferromagnetic"}, "notes_on_the_results": {"notes": ["Every transition is moved up by 1.13 eV, which makes the least direct gap 4.67 eV, as in HSE06. That is also its band gap, to within 0.02 eV.", "The transition across r²SCAN+U's least direct gap is forbidden or nearly so: its Kane energy 2|p|²/m is under 0.01 eV. No transition at that point up to 3.0 eV higher has a mean Kane energy of 1 eV.", "Direct absorption that is under 1 per μm, but can still matter in a thick piece, begins at the least direct gap of 4.67 eV.", "Some polarisation reaches 1 per μm at 4.98 eV, and at 5.75 eV all of them do, a spread of 0.77 eV.", "Up to 12 eV, the mean ε₂, smoothed, has peaks of 0.70 at 6.3 eV and 4.0 at 10.6 eV."]}, "run_times": {"this_property": ["HSE06 single point with band energies (22 atoms, 24 k-points, bands at 2 k-points, spin-polarised): 6.1 min on 16 vCPUs (AMD EPYC).", "r²SCAN+U single point with independent-particle optics, 2 runs (22 atoms, 168 k-points, spin-polarised): 47 s (1 k-point for the optics, 66 empty bands) and 32 min (89 empty bands) on 16 vCPUs (AMD EPYC).", "Together these used 10 vCPU-hours."]}}